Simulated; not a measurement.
{"formula": "Cu2ScCrO4", "space_group": "P-3m1", "property": "band gap", "method": {"name": "HSE06, without phonons or spin–orbit coupling", "program": "dft", "known_error": "In our tests on 44 magnetic insulators of 3d metals, HSE06 missed the measured gap, mostly an edge of absorption, by 0.7 eV on average, and was usually too wide."}, "notes": ["The least direct gap is taken within one spin.", "HSE06's band edges were sought on its k-mesh, at points where the ground state's bands lie at or near their edges, and where its own levels pointed to a narrower gap. So a place that symmetry doesn't fix is usually taken from those bands, and is only rough.", "Excitations within a partly filled d shell can absorb light far below this gap.", "Coordinates of k are in the reciprocal axes of the conventional cell.", "The remaining notes are on the crystal's structure and ground state.", "r²SCAN binds monovalent Cu in oxides too weakly against divalent Cu and the metal, by about 0.1 eV for each Cu atom in our test against measurement. So it makes Cu₂O unstable against CuO and Cu, though the real one is stable.", "r²SCAN+U can choose the wrong magnetic order, or give one to a crystal that really has none."], "caution": "The crystal's structure or ground state is in some doubt; see the notes after the results.", "structure": {"cell": {"a": 3.106, "c": 11.336}, "sites": [["Cu", "2d", "1/3", "2/3", 0.255], ["Sc", "1a", 0, 0, 0], ["Cr", "1b", 0, 0, 0.5], ["O", "2d", "1/3", "2/3", 0.0938], ["O", "2d", "1/3", "2/3", 0.4162]], "relaxed_in": "r²SCAN+U (U = 1 eV on Cr)", "starting_structure": "a calculated one from the Open Quantum Materials Database"}, "values": {"band_gap_eV": 3.11, "gap_type": "indirect", "valence_top_at": "K", "conduction_bottom_at": "near k = (0, 0.33, 0.17)", "least_direct_gap_eV": 3.6, "least_direct_gap_at": "near k = (0, 0.42, 0.33)", "sizes_of_the_largest_moments_within_atomic_spheres_μB": {"Cr": 2.54}}, "ground_state": {"method": "r²SCAN+U", "program": "dft", "energy_above_hull_meV_per_atom": 32, "band_gap_eV": 1.89, "magnetic_order": "ferromagnetic", "kind_of_order_is_decided_in_this_method": false}, "notes_on_the_results": {"notes": ["Both edges belong to the majority spin.", "The remaining notes are on the crystal's structure and ground state.", "The magnetic order is undecided, since the lowest states are too close to rank with confidence.", "The gap depends on the order: in r²SCAN+U and on the same k-points, another state, with opposed spins and no net moment, has a gap that is 0.06 eV wider."]}, "run_times": {"this_property": ["HSE06 single point with band energies (8 atoms, 98 k-points, bands at 7 k-points, spin-polarised): 19 s on 16 vCPUs (AMD EPYC)."]}}